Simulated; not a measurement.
{"formula": "TaTe2Cl2", "space_group": "C2/m", "property": "spin–orbit splittings at the band edges", "method": {"name": "r²SCAN with spin–orbit coupling", "program": "dft", "known_error": "In our tests on 11 semiconductors with no atom heavier than tellurium, r²SCAN's split-off energies were typically 5% under the measured ones (in Carrier and Wei, arXiv:cond-mat/0403409), while its gaps are usually too narrow, and its spin splittings have had only one test against measurement (Sakano et al., arXiv:1205.3005)."}, "notes": ["The bands, and so the gap, were made self-consistent with spin–orbit coupling, with no atom moved.", "The crystal has an inversion, which with time reversal keeps every level twofold, so no band's spins are split.", "Coordinates of k are in the reciprocal axes of the conventional cell."], "caution": "The crystal's structure or ground state is in some doubt; see the notes after the results.", "structure": {"cell": {"a": 6.403, "b": 11.956, "c": 7.902, "beta": 113.54}, "sites": [["Ta", "4g", 0, 0.1298, 0], ["Te", "4i", 0.124, 0, 0.3262], ["Te", "4i", 0.4042, 0, 0.1514], ["Cl", "8j", 0.2172, 0.217, 0.8073]], "relaxed_in": "r²SCAN+rVV10", "starting_structure": "a guess, made by putting other elements into a structure that a learned potential had relaxed, and scaling its cell"}, "values": {"r²SCAN_gap_without_the_coupling_eV": 0.14, "r²SCAN_gap_with_the_coupling_eV": 0.18, "valence_top_at": "zone-boundary point k = (0, 1, 0.5)", "conduction_bottom_at": "near k = (0.25, 1, 0.33)", "valence_spin_splitting_meV": 0, "valence_spin_splitting_coefficient_α_eV_Å": 0, "conduction_spin_splitting_meV": 0, "conduction_spin_splitting_coefficient_α_eV_Å": 0}, "ground_state": {"method": "r²SCAN+rVV10", "program": "dft", "energy_above_hull_meV_per_atom": 121, "magnetic_order": "none"}, "notes_on_the_results": {"notes": ["Without the coupling, neither edge is a threefold level that lies clear of the other bands, so no split-off energy is given.", "The remaining notes are on the crystal's structure and ground state.", "In r²SCAN+rVV10, a gap as narrow as this crystal's is often half the real one, or less."]}, "run_times": {"this_property": ["r²SCAN single point, 2 runs (10 atoms): 9 s (36 k-points) and 21 s (180 k-points) on 4 vCPUs (Intel Xeon).", "r²SCAN single point with band energies, 2 runs (10 atoms, 100 k-points): 11 s (bands at 168 k-points) and 12 s (bands at 61 k-points) on 16 vCPUs (Intel Xeon).", "r²SCAN single point with band energies, 2 runs (10 atoms, 100 k-points, bands at 15 k-points): 15 to 17 s each on 4 vCPUs (Intel Xeon).", "r²SCAN+SOC single point with band energies (10 atoms, 80 k-points, with a search for the band edges over many further k-points): 29 s on 16 vCPUs (Intel Xeon).", "Together these used 18 vCPU-minutes."]}}